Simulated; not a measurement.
{"formula": "MnZnSn4", "space_group": "I4/mcm", "property": "altermagnetism and spin splitting", "method": {"name": "r²SCAN", "program": "dft", "known_error": "Its classing of a given order agreed with a second analysis for all 137 antiferromagnets in our tests, so it is as sure as the calculated order and structure."}, "notes": ["The values leave out spin–orbit coupling.", "The remaining notes are on the crystal's structure and ground state.", "r²SCAN puts grey tin, the reference for Sn, about 0.1 eV per atom too far below white tin, the metal (against the real difference in Mehl et al., arXiv:2010.07168). So a metal's formation energy can be about 0.1 eV too high for each Sn atom, as our fit to measured intermetallics also finds, with a wide scatter. That changes its energy above the hull only where elemental Sn is a competing phase.", "r²SCAN can give a metal moments that are too large, or that the real one lacks, and can choose the wrong order."], "values": {"is_altermagnet": false, "largest_spin_moment_within_a_sphere_μB": 3.62}, "structure": {"cell": {"a": 6.902, "c": 11.245}, "sites": [["Mn", "4a", 0, 0, 0.25], ["Zn", "4c", 0, 0, 0], ["Sn", "16l", 0.157, 0.657, 0.1358]], "relaxed_in": "r²SCAN", "starting_structure": "a calculated one from the Alexandria database"}, "ground_state": {"method": "r²SCAN", "program": "dft", "energy_above_hull_meV_per_atom": 138, "magnetic_order": "antiferromagnetic"}, "notes_on_the_results": {"notes": ["In the calculated order, spins are opposed in all of the Mn–Mn pairs at 4.88 Å and in all at 5.62 Å. The real crystal's pattern can be another.", "It isn't an altermagnet, since an inversion takes one spin's atoms to the other's, which makes the two spins' bands the same at every k-point. None of the orders that were searched is one."]}}